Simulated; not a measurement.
{"formula": "SrCu2Bi2", "space_group": "P2_1/m", "property": "orbital make-up of the electronic states", "method": {"name": "r²SCAN+rVV10, with Löwdin's projections of the states", "program": "our DFT code", "known_error": "In our tests on 61 crystals, our DFT code and VASP agreed within 0.05 eV on a centre and 1 point on a share nine times in ten, but another choice of orbitals often changes a share by 10 to 60% of itself, and typically moves a centre by 0.1 eV, or by 0.3 for an early metal's d and 0.7 for a metal's p."}, "notes": ["Our DFT code projects the states on free atoms' orbitals, made orthogonal by Löwdin's method, and our own script averages over energy, so counts and shares are approximate.", "A shell's centre is the mean energy of the middle 80% of its filled states, over all its element's atoms, and its marks are the means around their 10% and 90% points. Its count includes its share of the bonds, so a formally empty shell has one too.", "Energies are from the Fermi level, and states are counted down to −12 eV, or −17 for Bi 6s and Bi 6p. A shell may have gaps between its marks, so its centre is a mean and needn't be a level. Weight in a distant band can pull a mark far out, and the centre too.", "Densities of states are of both spins, and are converged to about 5%, except beside narrow peaks and in dips. Those at the Fermi level are averaged over about 0.1 eV, so beside a steep edge they take in its tail.", "The rest of the states lies in shells that aren't named, such as most elements' outer s, or in no orbital, as between the atoms. Most metals' empty p shells aren't projected on, so their neighbours' counts and shares take in part of that weight.", "The empty d shell of Sr is projected on for the shares, and not for the counts.", "The d shell of Sr is wide enough to take in part of the neighbours' states, so its weight at the Fermi level can be too high.", "These states are calculated without spin–orbit coupling, which would split Bi 6p."], "structure": {"cell": {"a": 4.762, "b": 4.584, "c": 11.006, "beta": 91.22}, "sites": [["Sr", "2e", 0.2236, 0.25, 0.2383], ["Cu", "2e", 0.2513, 0.25, 0.637], ["Cu", "2e", 0.8308, 0.25, 0.9992], ["Bi", "2e", 0.3084, 0.25, 0.8751], ["Bi", "2e", 0.7479, 0.25, 0.5019]], "relaxed_in": "r²SCAN+rVV10", "starting_structure": "a calculated one from the Alexandria database"}, "values": {"filled_shells": {"Cu 3d": {"electrons_per_atom": 9.8, "centre_eV": -3.03, "lower_mark_eV": -3.8, "upper_mark_eV": -2.1}, "Bi 6s": {"electrons_per_atom": 1.8, "centre_eV": -11.18, "lower_mark_eV": -12.5, "upper_mark_eV": -5.9}, "Bi 6p": {"electrons_per_atom": 4.0, "centre_eV": -3.01, "lower_mark_eV": -5.4, "upper_mark_eV": -0.7}}, "states_at_the_fermi_level_per_eV_per_atom": 0.3, "mean_states_per_eV_per_atom_in_ranges_from_the_fermi_level": {"−1.5 to 0 eV": 0.45, "−0.3 to 0 eV": 0.3, "0 to 0.3 eV": 0.25, "0 to 1.5 eV": 0.19}, "shares_at_the_fermi_level_percent": {"Bi 6p": 61, "Cu 3d": 15, "Sr 4d": 13, "Bi 6s": 4, "the rest": 7}, "states_at_the_fermi_level_per_eV_per_atom_of_its_element": {"Sr 4d": 0.2, "Cu 3d": 0.11, "Bi 6s": 0.027, "Bi 6p": 0.46}}, "ground_state": {"method": "r²SCAN+rVV10", "program": "our DFT code", "energy_above_hull_meV_per_atom": 107, "magnetic_order": "none"}, "notes_on_the_results": {"notes": ["Within 1.5 eV of the Fermi level the density of states, per eV and atom and averaged over about 0.1 eV, is highest (0.64) at the lower end of that range. Within 1.5 eV of the Fermi level it is lowest (0.11) at +0.75 eV."]}, "run_times": {"this_property": ["Our DFT code, r²SCAN+rVV10 single point with density of states, 2 runs (10 atoms, 256 k-points, 1,176-point k-mesh for the density of states): 37 to 98 s each on 16 vCPUs.", "Of these, the runs added for the analysis of the shells (methods run: r²SCAN+rVV10) used 26 vCPU-minutes.", "Of these, the runs added for the analysis of the Fermi level (methods run: r²SCAN+rVV10) used 9.9 vCPU-minutes.", "A calculation may also rest on runs that weren't added for it."]}}